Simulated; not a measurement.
{"formula": "C15H13Cl4N3Zn", "space_group": "Imm2", "property": "electric field gradients and quadrupole couplings", "method": {"name": "r²SCAN+rVV10", "program": "dft", "known_error": "In our tests on 74 crystals, 83 quadrupole couplings of various elements lay typically 10% from the measured ones, and within 25% four times in five, though small ones can be far off."}, "notes": ["The gradients are for atoms at rest. Vzz is the tensor's principal value of largest size. A coupling is the size of eQVzz/h, for the isotope's tabulated quadrupole moment Q (Stone, IAEA, INDC(NDS)-0833, 2021). A site's number counts its element's sites in the structure's order.", "Our tests had no ²H, and no ¹⁴N in a molecule. Where water or a CH₃, NH₃ or NH₄ group turns, a measured coupling is an average, and can be far smaller.", "The remaining notes are on the crystal's structure and ground state.", "In a crystal of molecules, the gap in r²SCAN+rVV10 was typically 35 to 45% narrower than by G₀W₀ in our tests."], "caution": "Some of these results are doubtful; see the notes after them.", "values": {"sites": {"N1": {"Vzz_1e21_V_per_m2": -9.44, "asymmetry": 0.18, "isotope": "14N", "quadrupole_coupling_size_MHz": 4.67, "highest_NQR_line_MHz": 3.71}, "N2": {"Vzz_1e21_V_per_m2": 2.23, "asymmetry": 0.22, "isotope": "14N", "quadrupole_coupling_size_MHz": 1.1, "highest_NQR_line_MHz": 0.888}, "H1": {"Vzz_1e21_V_per_m2": 2.74, "asymmetry": 0.06, "isotope": "2H", "quadrupole_coupling_size_MHz": 0.189, "highest_NQR_line_MHz": 0.144}, "H2": {"Vzz_1e21_V_per_m2": 2.98, "asymmetry": 0.14, "isotope": "2H", "quadrupole_coupling_size_MHz": 0.206, "highest_NQR_line_MHz": 0.161}, "H3": {"Vzz_1e21_V_per_m2": 2.77, "asymmetry": 0.07, "isotope": "2H", "quadrupole_coupling_size_MHz": 0.192, "highest_NQR_line_MHz": 0.147}, "H4": {"Vzz_1e21_V_per_m2": 2.8, "asymmetry": 0.06, "isotope": "2H", "quadrupole_coupling_size_MHz": 0.193, "highest_NQR_line_MHz": 0.148}, "H5": {"Vzz_1e21_V_per_m2": 2.73, "asymmetry": 0.07, "isotope": "2H", "quadrupole_coupling_size_MHz": 0.189, "highest_NQR_line_MHz": 0.145}, "H6": {"Vzz_1e21_V_per_m2": 2.82, "asymmetry": 0.05, "isotope": "2H", "quadrupole_coupling_size_MHz": 0.195, "highest_NQR_line_MHz": 0.148}, "H7": {"Vzz_1e21_V_per_m2": 2.85, "asymmetry": 0.05, "isotope": "2H", "quadrupole_coupling_size_MHz": 0.197, "highest_NQR_line_MHz": 0.151}, "Zn": {"Vzz_1e21_V_per_m2": -1.43, "asymmetry": 0.25, "isotope": "67Zn", "quadrupole_coupling_size_MHz": 4.23, "highest_NQR_line_MHz": 1.25}, "C1": {"Vzz_1e21_V_per_m2": 4.1, "asymmetry": 0.14}, "C2": {"Vzz_1e21_V_per_m2": 2.27, "asymmetry": 0.64}, "C3": {"Vzz_1e21_V_per_m2": 3.21, "asymmetry": 0.15}, "C4": {"Vzz_1e21_V_per_m2": -2.93, "asymmetry": 0.68}, "C5": {"Vzz_1e21_V_per_m2": -3.51, "asymmetry": 0.84}, "C6": {"Vzz_1e21_V_per_m2": 3.11, "asymmetry": 0.26}, "C7": {"Vzz_1e21_V_per_m2": 3.18, "asymmetry": 0.18}, "C8": {"Vzz_1e21_V_per_m2": 4.61, "asymmetry": 0.15}, "Cl1": {"Vzz_1e21_V_per_m2": 8.72, "asymmetry": 0.14, "Vzz_axis": "towards a neighbouring Zn", "isotope": "35Cl", "quadrupole_coupling_size_MHz": 17.2, "highest_NQR_line_MHz": 8.64}, "Cl2": {"Vzz_1e21_V_per_m2": 10.7, "asymmetry": 0.12, "Vzz_axis": "towards a neighbouring Zn", "isotope": "35Cl", "quadrupole_coupling_size_MHz": 21.0, "highest_NQR_line_MHz": 10.6}}}, "structure": {"cell": {"a": 6.847, "b": 13.557, "c": 9.363}, "sites": [["N", "2a", 0, 0, 0], ["N", "4d", 0, 0.1577, 0.1603], ["H", "2a", 0, 0, 0.5889], ["H", "4d", 0, 0.0859, 0.1948], ["H", "4d", 0, 0.1584, 0.7226], ["H", "4d", 0, 0.2053, 0.3688], ["H", "4d", 0, 0.2872, 0.8573], ["H", "4d", 0, 0.3833, 0.2962], ["H", "4d", 0, 0.4214, 0.0314], ["Zn", "2b", 0, 0.5, 0.7017], ["C", "2a", 0, 0, 0.7047], ["C", "4d", 0, 0.0849, 0.9283], ["C", "4d", 0, 0.0886, 0.7793], ["C", "4d", 0, 0.1738, 0.0185], ["C", "4d", 0, 0.2289, 0.2585], ["C", "4d", 0, 0.2704, 0.9706], ["C", "4d", 0, 0.3262, 0.2156], ["C", "4d", 0, 0.3464, 0.07], ["Cl", "4c", 0.2388, 0, 0.3514], ["Cl", "4d", 0, 0.356, 0.5801]], "relaxed_in": "r²SCAN+rVV10", "starting_structure": "a measured one from the Crystallography Open Database"}, "ground_state": {"method": "r²SCAN+rVV10", "program": "dft", "energy_above_hull_meV_per_atom": 201, "magnetic_order": "none"}, "notes_on_the_results": {"notes": ["By Löwdin's projections, Cl1's p orbital along the axis of Vzz holds 1.83 electrons, and the two across it 1.94 each on average; Cl2's p orbital along the axis of Vzz holds 1.82 electrons, and the two across it 1.96 each on average. These counts move charge from anions to cations, so they compare only between sites with like neighbours, and to about 0.03 electron. In our tests an imbalance of under 0.2 electron followed the gradient poorly.", "Where the asymmetry is near 1, Vzz's sign and axis say little."]}, "run_times": {"this_property": ["r²SCAN+rVV10 single point with electric field gradients (36 atoms, 96 k-points): 21 s on 16 vCPUs (AMD EPYC).", "r²SCAN+rVV10 single point (36 atoms, 96 k-points): 25 s on 16 vCPUs (AMD EPYC).", "Together these used 12 vCPU-minutes."]}}